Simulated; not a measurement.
{"material": "Fm-3m TiN(100) on R-3m Sb(0001)", "family": "joints between two conductors", "design": {"substrate": "Sb", "film": "TiN", "fit": 1}, "method": "One abrupt interface between two stoichiometric slabs in vacuum, at 0 K, with the film strained to the substrate. Indices are on the axes of each space group's standard setting. Each crystal was relaxed beforehand in r²SCAN+rVV10 in VASP. The learned potential PET-MAD ranked its faces and endings, and with D3 chose the arrangement, and but for magnetic metals and some other magnets set the film's thinning and inner displacements and each slab's far face, which DFT holds as they are. r²SCAN+rVV10 in our DFT code (PAW, 480 eV, dipole correction) relaxed up to 6 Å on each side of the interface, and the same atoms of each slab alone, for up to three pairs of endings. The values are those of the pair with the highest work of separation less the cost of its two cuts, which is the potential's less what the bare slabs gain in DFT.", "check_against_measurements": {"summary": "The works were compared with published values for 30 pairs. The 6 pairs of solid elements, whose values rest on estimated surface energies, were 0.27 J/m² off (root mean square), but the 24 of a metal on a carbide, nitride or boride, mostly measured as liquid drops and then raised by 28% (the median by which the solid metals' calculated surface energies exceed their liquids' measured surface tensions), were 1.3 J/m² too high on average, and their differences hardly beat predicting none (1.15 against 1.26 J/m²). The work functions of 41 faces, nearly all of elements, were 0.31 eV off, and 0.11 eV too low on average. Works between other compounds, and the distance, are unchecked. About a fifth of the library was added after this comparison: most of its magnets, ordered alloys and semimetals, every crystal of over 24 atoms, and those with Pr, Nd or a noble gas.", "properties": {"work of separation": {"bar": "missed, with an error in a change of 1.18 J/m², against a bar of 0.45 and 1.44 for predicting no change", "least_change_taken_as_resolved": "1.45 J/m²"}, "contact potential": {"bar": "missed, with an error in a change of 0.41 eV, against a bar of 0.30 and 0.82 for predicting no change", "least_change_taken_as_resolved": "0.45 eV"}}}, "warnings": ["Nothing tests how far the two crystals would react in time, or whether this interface could be grown. Other faces, endings or oxygen contents can give very different values."], "caution": "Some of these results are doubtful; see the notes after them.", "substrate": {"formula": "Sb", "space_group": "R-3m", "lattice_lengths_A": [4.33, 4.33, 11.337], "face": "(0001)", "cells_in_the_ending": 1, "outer_planes_before_relaxing": "Sb, Sb at 1.5 Å", "bare_work_function_eV": 4.26}, "film": {"formula": "TiN", "space_group": "Fm-3m", "lattice_lengths_A": [4.233, 4.233, 4.233], "face": "(100)", "cells_in_the_ending": 1, "outer_planes_before_relaxing": "TiN, TiN at 2.1 Å", "on_the_relaxed_bare_face": "each element's outermost atom lies at a depth of 0.0 Å for N and 0.2 Å for Ti", "note": "The lattice lengths are the unstrained crystal's, and the bare levels the strained film's.", "bare_work_function_eV": 2.84}, "fit": "9 cells of TiN(100) on 5 of Sb(0001), with [001] along [1-210], in 81.2 Å² and 148 atoms; the film is strained by +2.3% and −1.6% in the plane and +0.1% along its normal", "values": {"work_of_separation_J_per_m2": 0.64, "shortest_distance_across_A": 3.03, "contact_potential_eV": -1.42}, "standard_errors": {}, "definitions": {"work_of_separation_J_per_m2": "The energy to part the interface into two relaxed slabs, with the film still strained.", "shortest_distance_across_A": "The shortest distance between an atom of the substrate and one of the film.", "contact_potential_eV": "The film's work function less the substrate's, on the bare faces that join."}, "search": ["the learned potential PET-MAD, with D3's dispersion, relaxed 32 placings, and has a work of separation of 0.74 J/m² for this one", "Sb ends, before relaxing and in one cell of its face, in Sb, Sb at 1.5 Å", "TiN ends, before relaxing and in one cell of its face, in TiN, TiN at 2.1 Å"], "other_endings": [], "bonding": "shortest distance across 3.03 Å (Ti–Sb, the film's atom first); contacts within 1.17 times their covalent radii and 0.7 Å of both atoms' shortest: Ti–Sb 4.9 per nm² at 3.03–3.11 Å", "structure": {"cell_A": [[4.33, 0.0, 0.0], [-2.165, 18.748, 0.0], [0.0, 0.0, 40.32]], "symbols": "Sb Sb Sb Sb Sb Sb Sb Sb Sb Sb Sb Sb Sb Sb Sb Sb Sb Sb Sb Sb Sb Sb Sb Sb Sb Sb Sb Sb Sb Sb Sb Sb Sb Sb Sb Sb Sb Sb Sb Sb Ti N Ti N Ti N Ti N Ti N Ti N Ti N Ti N Ti N Ti N Ti N Ti N Ti N Ti N Ti N Ti N Ti N Ti N Ti N Ti N Ti N Ti N Ti N Ti N Ti N Ti N Ti N Ti N Ti N Ti N Ti N Ti N Ti N Ti N Ti N Ti N Ti N Ti N Ti N Ti N Ti N Ti N Ti N Ti N Ti N Ti N Ti N Ti N Ti N Ti N Ti N Ti N Ti N Ti N", "substrate_atoms": 40, "positions_from_the_learned_potential_A": [[0.0, 0.01, 6.95], [2.17, 1.25, 8.45], [0.0, 2.5, 10.77], [2.16, 3.75, 12.26], [2.16, 1.25, 14.52], [-0.0, 2.48, 16.02], [2.17, 18.72, 18.36], [2.17, 1.3, 19.81], [2.17, 3.75, 6.95], [0.0, 5.0, 8.45], [2.17, 6.25, 10.77], [-0.0, 7.5, 12.26], [0.0, 5.0, 14.52], [2.16, 6.26, 16.04], [2.16, 3.71, 18.23], [-0.0, 4.81, 19.82], [0.0, 7.5, 6.95], [2.17, 8.75, 8.45], [0.0, 10.0, 10.77], [2.16, 11.25, 12.26], [2.16, 8.75, 14.52], [-0.0, 9.98, 16.02], [0.0, 7.54, 18.52], [2.17, 9.0, 19.88], [2.17, 11.25, 6.95], [0.0, 12.5, 8.45], [2.17, 13.75, 10.77], [0.0, 15.0, 12.26], [0.0, 12.5, 14.52], [2.16, 13.75, 15.99], [2.16, 11.31, 18.2], [-0.0, 12.51, 19.73], [0.0, 15.0, 6.95], [2.17, 16.25, 8.45], [0.0, 17.5, 10.77], [2.16, 18.75, 12.26], [2.16, 16.25, 14.52], [-0.0, 17.5, 16.02], [-0.0, 14.98, 18.18], [2.16, 16.11, 19.76], [-0.0, 18.43, 33.19], [2.16, 18.43, 33.37], [2.16, 18.43, 31.19], [-0.0, 18.43, 31.21], [-0.01, 18.43, 29.11], [2.16, 18.43, 29.08], [2.16, 18.44, 26.97], [-0.0, 18.43, 27.01], [-0.01, 18.44, 24.9], [2.16, 18.43, 24.88], [2.16, 18.43, 22.89], [-0.0, 18.41, 22.76], [2.16, 3.85, 33.19], [-0.0, 3.85, 33.37], [-0.0, 3.85, 31.19], [2.16, 3.85, 31.21], [2.16, 3.85, 29.11], [-0.0, 3.85, 29.08], [-0.01, 3.84, 26.96], [2.16, 3.84, 27.0], [2.16, 3.83, 24.87], [-0.01, 3.85, 24.85], [-0.01, 3.87, 22.8], [2.16, 3.85, 22.73], [-0.0, 1.76, 33.19], [2.16, 1.77, 33.37], [2.16, 1.76, 31.19], [-0.0, 1.76, 31.21], [-0.01, 1.77, 29.11], [2.16, 1.77, 29.08], [2.16, 1.77, 26.96], [-0.0, 1.77, 27.0], [-0.01, 1.78, 24.86], [2.16, 1.76, 24.84], [2.16, 1.75, 22.79], [-0.01, 1.76, 22.72], [2.16, 8.01, 33.19], [-0.0, 8.01, 33.37], [-0.0, 8.01, 31.19], [2.16, 8.01, 31.21], [2.16, 8.02, 29.11], [-0.0, 8.01, 29.08], [-0.01, 8.02, 26.97], [2.16, 8.01, 27.02], [2.16, 8.02, 24.91], [-0.01, 8.02, 24.89], [-0.01, 8.01, 22.9], [2.16, 7.98, 22.8], [-0.0, 5.93, 33.19], [2.16, 5.93, 33.37], [2.16, 5.93, 31.19], [-0.0, 5.93, 31.21], [-0.01, 5.93, 29.11], [2.16, 5.93, 29.08], [2.16, 5.93, 26.97], [-0.0, 5.93, 27.02], [-0.01, 5.92, 24.91], [2.16, 5.92, 24.88], [2.16, 5.93, 22.9], [-0.01, 5.96, 22.79], [2.16, 12.18, 33.19], [-0.0, 12.18, 33.37], [-0.0, 12.18, 31.19], [2.16, 12.18, 31.21], [2.16, 12.18, 29.11], [-0.0, 12.18, 29.08], [-0.01, 12.18, 26.95], [2.16, 12.18, 26.99], [2.16, 12.17, 24.85], [-0.01, 12.18, 24.83], [-0.01, 12.19, 22.77], [2.16, 12.18, 22.71], [-0.0, 10.1, 33.19], [2.16, 10.1, 33.37], [2.16, 10.1, 31.19], [-0.0, 10.1, 31.21], [-0.01, 10.1, 29.11], [2.16, 10.1, 29.08], [2.16, 10.1, 26.96], [-0.0, 10.1, 27.0], [-0.01, 10.12, 24.87], [2.16, 10.09, 24.85], [2.16, 10.07, 22.81], [-0.0, 10.09, 22.73], [2.16, 16.35, 33.19], [-0.0, 16.35, 33.37], [-0.0, 16.35, 31.19], [2.16, 16.35, 31.21], [2.16, 16.35, 29.11], [-0.0, 16.35, 29.08], [-0.01, 16.34, 26.97], [2.16, 16.34, 27.02], [2.16, 16.34, 24.92], [-0.01, 16.34, 24.88], [-0.0, 16.35, 22.9], [2.16, 16.36, 22.82], [-0.0, 14.26, 33.19], [2.16, 14.26, 33.37], [2.16, 14.26, 31.19], [-0.0, 14.26, 31.21], [-0.01, 14.26, 29.11], [2.16, 14.26, 29.08], [2.16, 14.26, 26.96], [-0.0, 14.26, 27.01], [-0.01, 14.24, 24.88], [2.16, 14.26, 24.86], [2.16, 14.27, 22.86], [-0.0, 14.29, 22.74]], "relaxed_positions_A": [[0.0, 0.01, 6.95], [2.17, 1.25, 8.45], [0.0, 2.5, 10.77], [2.16, 3.75, 12.26], [2.16, 1.25, 14.52], [-0.0, 2.49, 16.04], [2.16, 18.73, 18.41], [2.16, 1.35, 19.81], [2.17, 3.75, 6.95], [0.0, 5.0, 8.45], [2.17, 6.25, 10.77], [0.0, 7.5, 12.26], [0.0, 5.0, 14.52], [2.16, 6.28, 16.05], [2.17, 3.74, 18.23], [0.0, 4.82, 19.86], [0.0, 7.5, 6.95], [2.17, 8.75, 8.45], [0.0, 10.0, 10.77], [2.16, 11.25, 12.26], [2.16, 8.75, 14.52], [-0.0, 9.99, 16.04], [-0.0, 7.55, 18.59], [2.16, 9.03, 19.89], [2.17, 11.25, 6.95], [0.0, 12.5, 8.45], [2.17, 13.75, 10.77], [0.0, 15.0, 12.26], [0.0, 12.5, 14.52], [2.16, 13.77, 16.02], [2.16, 11.33, 18.19], [-0.0, 12.54, 19.73], [0.0, 15.0, 6.95], [2.17, 16.25, 8.45], [0.0, 17.5, 10.77], [2.16, 18.75, 12.26], [2.16, 16.25, 14.52], [-0.0, 17.52, 16.04], [0.0, 14.99, 18.2], [2.17, 16.14, 19.8], [-0.0, 18.42, 33.19], [2.16, 18.42, 33.37], [2.16, 18.42, 31.19], [-0.0, 18.42, 31.21], [-0.01, 18.43, 29.11], [2.16, 18.42, 29.08], [2.16, 18.42, 26.97], [-0.01, 18.42, 27.01], [-0.01, 18.44, 24.91], [2.16, 18.43, 24.87], [2.16, 18.42, 22.89], [-0.01, 18.41, 22.77], [2.16, 3.84, 33.19], [-0.0, 3.84, 33.37], [-0.01, 3.84, 31.19], [2.16, 3.84, 31.21], [2.16, 3.84, 29.11], [-0.0, 3.84, 29.08], [-0.01, 3.84, 26.97], [2.16, 3.84, 27.01], [2.16, 3.82, 24.89], [-0.01, 3.84, 24.85], [-0.01, 3.86, 22.81], [2.16, 3.85, 22.75], [-0.0, 1.76, 33.19], [2.16, 1.76, 33.37], [2.16, 1.76, 31.19], [-0.0, 1.76, 31.21], [-0.01, 1.76, 29.11], [2.16, 1.76, 29.08], [2.16, 1.76, 26.97], [-0.01, 1.76, 27.0], [-0.01, 1.78, 24.88], [2.16, 1.76, 24.86], [2.16, 1.75, 22.81], [-0.01, 1.75, 22.75], [2.16, 8.01, 33.19], [-0.0, 8.01, 33.37], [-0.0, 8.01, 31.19], [2.16, 8.01, 31.21], [2.16, 8.01, 29.11], [-0.0, 8.01, 29.08], [-0.01, 8.01, 26.97], [2.16, 8.01, 27.02], [2.16, 8.02, 24.92], [-0.01, 8.01, 24.87], [-0.01, 8.0, 22.9], [2.16, 7.98, 22.8], [-0.0, 5.92, 33.19], [2.16, 5.93, 33.37], [2.16, 5.92, 31.19], [-0.0, 5.92, 31.21], [-0.01, 5.93, 29.11], [2.16, 5.93, 29.08], [2.16, 5.93, 26.97], [-0.01, 5.93, 27.02], [-0.01, 5.91, 24.91], [2.16, 5.92, 24.87], [2.16, 5.93, 22.9], [-0.01, 5.95, 22.8], [2.16, 12.17, 33.19], [-0.0, 12.18, 33.37], [-0.0, 12.17, 31.19], [2.16, 12.17, 31.21], [2.16, 12.18, 29.11], [-0.0, 12.18, 29.08], [-0.01, 12.17, 26.96], [2.16, 12.18, 27.0], [2.16, 12.17, 24.87], [-0.01, 12.18, 24.84], [-0.01, 12.19, 22.8], [2.16, 12.17, 22.74], [-0.0, 10.09, 33.19], [2.16, 10.09, 33.37], [2.16, 10.09, 31.19], [-0.0, 10.09, 31.21], [-0.01, 10.09, 29.11], [2.16, 10.09, 29.08], [2.16, 10.09, 26.96], [-0.01, 10.09, 27.0], [-0.01, 10.12, 24.89], [2.16, 10.1, 24.85], [2.16, 10.07, 22.82], [-0.01, 10.08, 22.75], [2.16, 16.34, 33.19], [-0.0, 16.34, 33.37], [-0.0, 16.34, 31.19], [2.16, 16.34, 31.21], [2.16, 16.34, 29.11], [-0.0, 16.34, 29.08], [-0.01, 16.34, 26.97], [2.16, 16.34, 27.02], [2.16, 16.34, 24.92], [-0.01, 16.34, 24.87], [-0.01, 16.34, 22.9], [2.16, 16.35, 22.83], [-0.0, 14.26, 33.19], [2.16, 14.26, 33.37], [2.16, 14.26, 31.19], [-0.0, 14.26, 31.21], [-0.01, 14.26, 29.11], [2.16, 14.26, 29.08], [2.16, 14.26, 26.97], [-0.01, 14.26, 27.01], [-0.01, 14.24, 24.9], [2.16, 14.25, 24.86], [2.16, 14.27, 22.87], [-0.01, 14.28, 22.76]], "largest_force_eV_per_A": 0.015}, "notes_on_the_results": {"warnings": ["Sb has few states at its Fermi level, which its faces, strain or doping can therefore move, and it's calculated without spin–orbit coupling."]}, "run_times": ["structure search with the learned potential PET-MAD and D3 (148 atoms): 229 s on 16 vCPUs (AMD EPYC).", "r²SCAN+rVV10 relaxation of a slab in our DFT code, 3 runs (40 to 148 atoms): 65 to 518 s each on 16 vCPUs (AMD EPYC).", "r²SCAN+rVV10 single point of a slab in our DFT code, 2 runs (108 to 148 atoms): 326 to 579 s each on 60 vCPUs (Intel Xeon).", "r²SCAN+rVV10 single point of a slab in our DFT code (40 atoms): 157 s on 16 vCPUs (AMD EPYC)."]}